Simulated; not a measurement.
{"formula": "UMoO5", "space_group": "Pcca", "property": "effective masses", "method": {"name": "r²SCAN+U without spin–orbit coupling or phonons, as the bare bands' conductivity masses, averaged over each edge's carriers at 300 K", "program": "The DFT code and BoltzTraP2 26.3.1", "known_error": "We have no test on magnets or on bands as narrow as its electrons', whose masses depend strongly on the functional and the U, and whose real carriers often hop as small polarons."}, "notes": ["A carrier's mass is the harmonic mean over directions.", "The distance to the next band is the least at one k-point, among the states within 0.1 eV of the edge.", "The moments are held in their order, which a real crystal may have lost at 300 K. Another order, even of nearly the same energy, can halve or double a heavy mass.", "Values are capped at 50 mₑ. A heavier mass is only rough, and the interpolation's noise can make it far too light.", "These masses can depend strongly on the U, and with the same U two codes differed by a quarter in one of our tests. Real carriers in such a crystal may hop as small polarons, which are left out.", "In reality an actinide's 5f bands are much changed by spin–orbit coupling and by correlation, which are left out, so the figures for any edge that is made of them are only a rough guide.", "The remaining notes are on the crystal's structure and ground state.", "The ground state's moments on uranium are the spins alone, without the orbital moments that spin–orbit coupling brings. The real moments on uranium, and their order, may be quite different, or they may vanish.", "The gap in r²SCAN+U may be too narrow, but a U on Mo or W can also open a gap in a crystal that is really a metal.", "r²SCAN+U can choose the wrong magnetic order, or give one to a crystal that really has none."], "caution": "The crystal's structure or ground state is in some doubt; see the notes after the results.", "structure": {"cell": {"a": 7.376, "b": 4.138, "c": 12.831}, "sites": [["U", "4d", 0.25, 0, 0.0216], ["Mo", "4c", 0, 0.1086, 0.25], ["O", "4c", 0, 0.518, 0.25], ["O", "4d", 0.25, 0, 0.2089], ["O", "4e", 0.25, 0.5, 0.0246], ["O", "8f", 0.0418, 0.011, 0.4005]], "relaxed_in": "r²SCAN+U (U = 1 eV on uranium and 2.7 eV on Mo)", "starting_structure": "a measured one from the Crystallography Open Database"}, "values": {"electron_mass_mₑ": 12, "electron_masses_by_direction_mₑ": {"along b": 8.0, "along a": 8.7, "along c": "over 50"}, "electron_density_of_states_mass_mₑ": 11, "effective_density_of_conduction_states_at_300_K_per_cm3": 9.8e+20, "distance_to_the_next_conduction_band_of_its_spin_eV": 0.0, "hole_mass_mₑ": 1.6, "hole_masses_by_direction_mₑ": {"along a": 0.74, "along c": 2.1, "along b": "over 50"}, "hole_density_of_states_mass_mₑ": 5.4, "effective_density_of_valence_states_at_300_K_per_cm3": 3.1e+20, "distance_to_the_next_valence_band_of_its_spin_eV": 0.0}, "ground_state": {"method": "r²SCAN+U", "program": "dft", "energy_above_hull_meV_per_atom": 0, "magnetic_order": "antiferromagnetic"}, "notes_on_the_results": {"notes": ["Electrons: 8.02 mₑ along b, 8.71 along a and 240 along c, with a harmonic mean of 12.3. Their density-of-states mass, with all bands and valleys, is 11.5 mₑ. Two bands of one spin meet at the edge.", "Holes: 0.74 mₑ along a, 2.11 along c and 2400 along b, with a harmonic mean of 1.64. Their density-of-states mass, with all bands and valleys, is 5.38 mₑ. Two bands of one spin meet at the edge.", "The magnetic cell is twice as large as the crystal's primitive cell. That folds the bands, so the next band can be the same one, brought from another wavevector.", "The remaining notes are on the crystal's structure and ground state.", "In rougher runs, whose k-points may differ, another magnetic order has nearly the lowest one's energy, and a gap in r²SCAN+U that is about 0.5 eV narrower.", "The ground state's band edges weren't searched for again with spin–orbit coupling, so its gap with that may be too wide."]}, "run_times": {"this_property": ["r²SCAN+U single point with band energies, 10 runs (56 atoms, 75 k-points, spin-polarised): from 4.2 min (bands at 2 k-points) to 38 min (bands at 160 k-points) on 16 vCPUs (AMD EPYC), summing to 2.8 h.", "BoltzTraP2, band interpolation and Boltzmann transport (56 atoms, 48 bands, 395 irreducible k-points): 25 s on 4 vCPUs (AMD EPYC).", "Together these used 45 vCPU-hours."]}}